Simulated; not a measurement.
{"material": "amorphous Si₈₉C₁₁ at 2.490 g/cm³", "family": "covalent amorphous films", "design": {"base": "Si", "second": "C", "second_percent": 11, "third": null, "third_percent": 0, "fourth": null, "fourth_percent": 0, "packing": 105}, "nominal_atomic_percent": {"C": 11.0, "Si": 89.0}, "method": "One cell of this glass, which learned potentials quenched from the melt and DFT then relaxed. One cell's values scatter about the glass's. Springs hindered gas molecules from forming while it was hot, and where there is Si they also hinder any O from bonding to C or H. The density is an input. So fast a quench leaves far more dangling bonds than a real film has, and the composition may really crystallise or unmix. VASP then calculated the cells in r²SCAN+rVV10 at one k-point, without spin. A cell counts as relaxed if no force is over 0.15 eV/Å. A learned potential proposes how the ions follow a strain or a field, and directions in which it slides are pinned. That can leave one cell's modulus a fifth too high. The moduli are Voigt's averages, an upper bound. Neighbours are counted within 0.4 Å of the sum of their covalent radii but not across four-membered rings, and their means are over the atoms other than hydrogen. The mean bond length averages each kind of bond's median, and leaves out bonds to hydrogen. The formation energy is from the elements' crystals and molecules, whose runs had their own cutoff and k-meshes, with no correction. The electrons' responses are plain r²SCAN's. The spectrum is of independent electrons on a finer mesh, with the empty bands raised by HSE06's shift. The index is at 633 nm, from ε∞ in a finite field, with that spectrum's dispersion. A defect's absorption can pull a cell's index below √ε∞.", "check_against_measurements": {"summary": "Against measurements on deposited films, at their measured densities, this method's mean error, and its root-mean-square error in a change, were: Young's modulus 15% high and 31% (9 cases, and 4 with no value); index 31% high and 76% (10 cases, and 7 with no value); dielectric constant κ 4% low and 23% (13 cases, and 1 with no value). Over amorphous materials of all sorts, they were 1% high and 2% for 50 bond lengths, and 1% high and 13% for 53 coordination numbers. The index did no better than predicting no change. No formation energy or thermal conductivity was compared.", "properties": {"Young's modulus": {"bar": "missed, with an error in a change of 31%, against a bar of 22% and 143% for predicting no change", "least_change_taken_as_resolved": "37%"}, "dielectric constant κ": {"bar": "missed, with an error in a change of 23%, against a bar of 15% and 40% for predicting no change", "least_change_taken_as_resolved": "27%"}, "mean bond length": {"bar": "missed, with an error in a change of 2.7% among films, against a bar of 2% and 22% for predicting no change", "least_change_taken_as_resolved": "4%"}, "mean coordination number": {"bar": "missed, with an error in a change of 13% (15% among films), against a bar of 10% and 69% for predicting no change", "least_change_taken_as_resolved": "17%"}}, "failed": {"refractive index": "an error in a change of 76%, against a bar of 3.5% and 18% for predicting no change"}}, "atoms_in_the_cell": {"C": 11, "Si": 89}, "density_g_per_cm3": 2.49, "youngs_modulus_gpa": 120.609, "mean_coordination": 4.04, "mean_bond_length_angstrom": 2.263, "formation_energy_ev_per_atom": 0.326, "pressure_gpa": 1.093, "bulk_modulus_gpa": 88.773, "shear_modulus_gpa": 47.351, "failures": [], "structure_from_the_learned_potential": {"cubic_cell_side_angstrom": 12.062, "positions_angstrom": {"C": [[6.65, 4.431, 0.764], [7.16, 7.817, 3.59], [5.375, 7.097, 1.036], [5.247, 5.936, 10.275], [4.905, 6.009, 4.0], [4.854, 1.659, 0.63], [5.562, 3.112, 3.186], [7.307, 5.197, 1.968], [10.339, 4.641, 4.787], [7.296, 5.111, 5.02], [9.866, 3.972, 3.677]], "Si": [[1.665, 6.14, 8.539], [1.215, 2.85, 9.227], [11.079, 1.755, 0.343], [10.565, 4.759, 9.094], [5.539, 2.266, 4.888], [6.882, 3.972, 8.241], [6.971, 11.466, 2.506], [4.764, 4.786, 8.825], [10.514, 1.799, 7.087], [1.946, 1.315, 6.182], [4.208, 6.994, 2.534], [5.116, 11.491, 10.171], [7.054, 2.511, 10.034], [4.378, 7.625, 10.055], [5.032, 1.652, 10.825], [4.903, 12.032, 1.535], [11.678, 6.158, 7.441], [9.242, 4.979, 2.245], [2.17, 5.988, 1.834], [6.565, 9.584, 3.874], [2.047, 7.803, 10.072], [3.404, 9.088, 3.097], [8.215, 7.615, 8.722], [1.487, 5.913, 4.118], [4.375, 10.506, 4.714], [11.193, 10.89, 3.716], [3.092, 2.322, 1.024], [11.025, 11.611, 7.057], [11.879, 8.904, 2.685], [8.613, 0.859, 9.996], [8.902, 8.215, 0.809], [2.907, 4.498, 0.195], [5.152, 8.617, 11.958], [9.679, 2.133, 3.563], [1.718, 9.843, 8.93], [4.622, 8.185, 7.805], [9.915, 9.77, 5.507], [8.657, 1.8, 5.75], [8.951, 7.814, 4.33], [3.577, 2.86, 9.427], [11.194, 8.52, 7.143], [5.151, 5.475, 0.042], [6.811, 10.106, 11.026], [6.28, 4.768, 3.493], [8.116, 1.433, 1.915], [11.792, 11.084, 9.206], [0.018, 1.179, 10.312], [10.065, 4.033, 0.261], [8.296, 10.477, 0.747], [1.355, 4.785, 10.45], [11.99, 4.822, 5.57], [7.878, 4.238, 11.381], [1.723, 11.03, 0.085], [1.696, 0.563, 1.885], [1.28, 9.428, 6.344], [1.074, 7.195, 0.101], [3.586, 10.034, 6.931], [5.092, 11.7, 7.847], [8.191, 10.78, 9.081], [10.199, 7.254, 2.486], [2.783, 11.55, 10.039], [6.199, 0.042, 4.804], [7.103, 3.543, 6.006], [10.295, 2.333, 9.286], [7.094, 5.958, 9.898], [3.518, 0.297, 3.398], [9.007, 5.719, 5.486], [10.52, 8.12, 11.171], [3.227, 0.976, 8.124], [0.136, 9.279, 0.417], [10.077, 9.295, 9.152], [3.724, 2.687, 3.201], [11.518, 0.932, 2.539], [3.689, 10.101, 0.957], [3.644, 6.138, 7.294], [11.275, 5.739, 11.167], [8.814, 5.551, 7.872], [7.073, 7.075, 1.815], [0.469, 2.928, 6.915], [6.753, 8.098, 6.95], [0.641, 11.502, 5.462], [3.37, 3.0, 5.411], [6.357, 6.77, 4.967], [3.515, 5.348, 5.111], [7.319, 12.027, 6.982], [1.473, 8.269, 4.216], [9.193, 0.461, 0.109], [7.638, 10.002, 5.902], [6.19, 2.706, 1.489]]}}, "structure_relaxed_by_dft": {"cubic_cell_side_angstrom": 12.062, "positions_angstrom": {"C": [[6.621, 4.427, 0.746], [7.185, 7.826, 3.554], [5.347, 7.095, 1.027], [5.233, 5.939, 10.26], [4.889, 6.046, 4.018], [4.875, 1.623, 0.624], [5.542, 3.147, 3.165], [7.293, 5.199, 1.954], [10.367, 4.662, 4.801], [7.301, 5.157, 5.017], [9.884, 3.975, 3.711]], "Si": [[1.684, 6.148, 8.595], [1.225, 2.847, 9.264], [11.095, 1.767, 0.343], [10.574, 4.711, 9.116], [5.513, 2.311, 4.875], [6.901, 3.973, 8.223], [7.006, 11.477, 2.482], [4.771, 4.779, 8.801], [10.529, 1.84, 7.123], [1.96, 1.288, 6.16], [4.168, 6.998, 2.532], [5.132, 11.449, 10.102], [7.049, 2.492, 10.003], [4.379, 7.648, 10.041], [5.04, 1.612, 10.807], [4.921, 12.004, 1.57], [11.705, 6.151, 7.494], [9.194, 4.971, 2.275], [2.134, 5.94, 1.887], [6.615, 9.592, 3.83], [2.047, 7.804, 10.143], [3.305, 9.064, 3.062], [8.225, 7.567, 8.709], [1.46, 5.933, 4.176], [4.444, 10.451, 4.553], [11.195, 10.892, 3.747], [3.104, 2.304, 1.004], [11.0, 11.646, 7.104], [11.899, 8.911, 2.723], [8.609, 0.848, 10.015], [8.898, 8.196, 0.795], [2.898, 4.485, 0.224], [5.141, 8.623, 11.959], [9.752, 2.128, 3.566], [1.527, 9.792, 8.994], [4.628, 8.2, 7.785], [9.889, 9.777, 5.515], [8.681, 1.888, 5.777], [8.978, 7.867, 4.304], [3.589, 2.841, 9.424], [11.177, 8.477, 7.115], [5.125, 5.467, 0.035], [6.813, 10.069, 10.995], [6.258, 4.8, 3.487], [8.139, 1.454, 1.937], [11.671, 11.115, 9.276], [0.021, 1.172, 10.324], [10.052, 4.022, 0.289], [8.319, 10.464, 0.701], [1.349, 4.775, 10.495], [12.019, 4.779, 5.639], [7.868, 4.221, 11.378], [1.739, 11.022, 0.023], [1.708, 0.56, 1.846], [1.32, 9.462, 6.515], [1.075, 7.208, 0.161], [3.724, 10.047, 6.752], [5.114, 11.721, 7.765], [8.207, 10.789, 9.037], [10.22, 7.224, 2.469], [2.805, 11.471, 9.936], [6.158, 0.075, 4.731], [7.077, 3.586, 5.979], [10.291, 2.315, 9.332], [7.094, 5.958, 9.899], [3.508, 0.321, 3.403], [9.018, 5.795, 5.453], [10.522, 8.076, 11.172], [3.239, 0.951, 8.093], [0.119, 9.298, 0.426], [10.021, 9.197, 9.114], [3.7, 2.72, 3.186], [11.544, 0.923, 2.555], [3.685, 10.114, 0.943], [3.636, 6.154, 7.305], [11.281, 5.712, 11.191], [8.816, 5.494, 7.857], [7.064, 7.074, 1.797], [0.524, 2.903, 6.954], [6.761, 8.118, 6.952], [0.637, 11.477, 5.525], [3.35, 3.011, 5.404], [6.366, 6.813, 4.959], [3.502, 5.36, 5.139], [7.341, 0.07, 6.914], [1.449, 8.294, 4.325], [9.207, 0.475, 0.13], [7.624, 10.05, 5.905], [6.199, 2.708, 1.49]]}}, "run_times": ["melt and quenches on learned NEPs in LAMMPS, and an anneal on PET-MAD-S 1.6, 6 runs (100 atoms): 2,703 to 3,887 s each on 4 vCPUs (AMD EPYC, Intel Xeon).", "r²SCAN+rVV10 relaxation in VASP, 6 runs (100 atoms): 352 to 1,678 s each on 16 vCPUs (AMD EPYC, Intel Xeon).", "r²SCAN response to a field in VASP, 2 runs (100 atoms): 1,464 to 2,210 s each on 16 vCPUs (AMD EPYC, Intel Xeon).", "r²SCAN+rVV10 force constants in VASP, 2 runs (100 atoms): 431 to 1,082 s each on 16 vCPUs (AMD EPYC).", "r²SCAN+rVV10 elastic constants in VASP, 6 runs (100 atoms): 597 to 1,738 s each on 16 vCPUs (AMD EPYC).", "HSE06 levels in VASP, 4 runs (100 atoms): 67 to 183 s each on 16 vCPUs (AMD EPYC).", "r²SCAN optical spectrum in VASP, 4 runs (100 atoms): 329 to 742 s each on 16 vCPUs (AMD EPYC, Intel Xeon).", "r²SCAN response to a field in VASP, with no result, 2 runs: 83 to 98 s each on 16 vCPUs (AMD EPYC)."]}